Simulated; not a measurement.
{"formula": "C30H32N2O8", "space_group": "P-1", "property": "effective masses", "method": {"name": "r²SCAN+rVV10 without spin–orbit coupling or phonons, as the bare bands' conductivity masses, averaged over each edge's carriers at 300 K", "program": "The DFT code and BoltzTraP2 26.3.1"}, "notes": ["A carrier's mass is the harmonic mean over directions.", "The distance to the next band is the least at one k-point, among the states within 0.1 eV of the edge.", "A density-of-states mass gives the effective density of states at 300 K, and can lie under the conductivity mass where a band isn't parabolic.", "Values are capped at 50 mₑ. A heavier mass is only rough, and the interpolation's noise can make it far too light.", "Coordinates of k are in the reciprocal axes of the conventional cell.", "The remaining notes are on the crystal's structure and ground state.", "In a crystal of molecules, the gap in r²SCAN+rVV10 was typically 35 to 45% narrower than by G₀W₀ in our tests."], "caution": "The crystal's structure or ground state is in some doubt; see the notes after the results.", "values": {"electron_mass_mₑ": 44, "electron_masses_by_direction_mₑ": {"at 10° from [101]": 20, "at 10° from the normal to the ac plane": "over 50", "at 22° from a": "over 50"}, "electron_density_of_states_mass_mₑ": 13, "effective_density_of_conduction_states_at_300_K_per_cm3": 1.2e+21, "conduction_bottom_at": "zone-boundary point k = (0.5, 0.5, −0.5)", "distance_to_the_next_conduction_band_eV": 0.83, "hole_mass_mₑ": 8.3, "hole_masses_by_direction_mₑ": {"along c": 2.9, "at 15° from the normal to the bc plane": "over 50", "at 18° from the normal to the ac plane": "over 50"}, "hole_density_of_states_mass_mₑ": 9.8, "effective_density_of_valence_states_at_300_K_per_cm3": 7.7e+20, "valence_top_at": "zone-boundary point k = (0, 0.5, 0)", "distance_to_the_next_valence_band_eV": 0.41}, "structure": {"cell": {"a": 7.81, "b": 9.05, "c": 9.669, "alpha": 106.8, "beta": 103.98, "gamma": 89.08}, "sites": [["C", "2i", 0.0281, 0.0131, 0.0795], ["C", "2i", 0.0634, 0.9435, 0.2884], ["C", "2i", 0.116, 0.14, 0.2015], ["C", "2i", 0.1355, 0.0929, 0.3341], ["C", "2i", 0.1563, 0.3282, 0.5514], ["C", "2i", 0.194, 0.2808, 0.1933], ["C", "2i", 0.1992, 0.1769, 0.4929], ["C", "2i", 0.2107, 0.4, 0.705], ["C", "2i", 0.2367, 0.6285, 0.9076], ["C", "2i", 0.2962, 0.6298, 0.3598], ["C", "2i", 0.2927, 0.0956, 0.5883], ["C", "2i", 0.301, 0.32, 0.8007], ["C", "2i", 0.3391, 0.1667, 0.7412], ["C", "2i", 0.4037, 0.492, 0.3153], ["C", "2i", 0.4346, 0.9322, 0.7888], ["H", "2i", 0.0453, 0.8695, 0.354], ["H", "2i", 0.0602, 0.2062, 0.9293], ["H", "2i", 0.0819, 0.3912, 0.4793], ["H", "2i", 0.1672, 0.6155, 0.2808], ["H", "2i", 0.1794, 0.576, 0.976], ["H", "2i", 0.1979, 0.7468, 0.9226], ["H", "2i", 0.2759, 0.6457, 0.4711], ["H", "2i", 0.3247, -0.0219, 0.5412], ["H", "2i", 0.3365, 0.3703, 0.9203], ["H", "2i", 0.3665, 0.7334, 0.3604], ["H", "2i", 0.3808, 0.6285, 0.9404], ["H", "2i", 0.3031, 0.8738, 0.7367], ["H", "2i", 0.4242, 0.4768, 0.2047], ["H", "2i", 0.5033, 0.1046, 0.1139], ["H", "2i", 0.4833, 0.0958, 0.2911], ["H", "2i", 0.4684, 0.4978, 0.6057], ["O", "2i", 0.1597, 0.3333, 0.0861], ["O", "2i", 0.171, 0.5502, 0.7527], ["O", "2i", 0.3187, 0.3513, 0.3162], ["O", "2i", 0.4209, 0.0952, 0.843], ["N", "2i", -0.0019, 0.1015, 0.8616]], "relaxed_in": "r²SCAN+rVV10", "starting_structure": "a measured one from the Crystallography Open Database"}, "ground_state": {"method": "r²SCAN+rVV10", "program": "dft", "energy_above_hull_meV_per_atom": 203, "magnetic_order": "none"}, "notes_on_the_results": {"notes": ["Electrons, whose edge lies at the zone-boundary point k = (0.5, 0.5, −0.5): 19.9 mₑ at 10° from [101], 87 at 10° from the normal to the ac plane and 150 at 22° from a, with a harmonic mean of 43.8. Their density-of-states mass, with all bands and valleys, is 13.1 mₑ. At the edge's own wavevector, the next band lies 1.07 eV higher. Among the states within 0.1 eV of the edge, that vertical distance falls to about 0.83 eV.", "Holes, whose edge lies at the zone-boundary point k = (0, 0.5, 0): 2.94 mₑ along c, 69 at 15° from the normal to the bc plane and 190 at 18° from the normal to the ac plane, with a harmonic mean of 8.33. Their density-of-states mass, with all bands and valleys, is 9.84 mₑ. At the edge's own wavevector, the next band lies 0.53 eV lower. Among the states within 0.1 eV of the edge, that vertical distance falls to about 0.41 eV.", "The remaining notes are on the crystal's structure and ground state.", "Its volume ends 6% smaller and its cell's a ends 7% shorter than in the measured structure from which it began. The calculation leaves out thermal and zero-point expansion."], "on_the_method": {"known_error": "We have no test on crystals of molecules or on bands as narrow as its electrons' and holes', whose masses depend strongly on the functional, and whose real carriers often hop as small polarons."}}, "run_times": {"this_property": ["r²SCAN+rVV10 single point with band energies, 5 runs (72 atoms, 18 k-points): from 11 s (bands at 1 k-point) to 1.9 min (bands at 320 k-points) on 16 vCPUs (Intel Xeon), summing to 5.0 min.", "BoltzTraP2, band interpolation and Boltzmann transport (72 atoms, 3 bands, 309 irreducible k-points): 2 s on 4 vCPUs (AMD EPYC).", "Together these used 81 vCPU-minutes."]}}